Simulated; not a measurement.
{"formula": "Eu2Ni2Al3", "space_group": "C2/m", "property": "plasma frequency and Fermi velocity", "method": {"name": "r²SCAN", "program": "The DFT code and BoltzTraP2 26.3.1", "known_error": "In our tests on 28 metals, its plasma frequencies missed the measured ones by 13% in the median and were mostly too high, most of all in the magnets Fe and FeSn, at 1.7 and 2.6 times the measured."}, "notes": ["BoltzTraP2 interpolated the bands from 1224 irreducible k-points. The sums over the Fermi surface are at 300 K, without spin–orbit coupling. The plasma frequency is Drude's, unscreened. All electrons are taken to have one mean free path λ, which isn't calculated. Correlations that make electrons heavier are left out.", "These are the figures of the magnetic order that is given, and can change much with that order.", "The remaining notes are on the crystal's structure and ground state.", "r²SCAN puts Eu's filled 4f levels too high, which narrows the gap of a compound of divalent Eu or closes it, and its volume can be 5% too small.", "r²SCAN can choose the wrong magnetic order in a metal."], "structure": {"cell": {"a": 10.802, "b": 4.067, "c": 7.203, "beta": 121.01}, "sites": [["Eu", "4i", 0.3626, 0, 0.2279], ["Ni", "4i", 0.3799, 0, 0.7944], ["Al", "2a", 0, 0, 0], ["Al", "4i", 0.1561, 0, 0.4355]], "relaxed_in": "r²SCAN", "starting_structure": "a calculated one from the Alexandria database"}, "values": {"plasma_frequency_eV": 3.52, "rms_fermi_velocity_1e5_m_per_s": 3.51, "resistivity_times_mean_free_path_1e-16_ohm_m2": 15.9, "lowest_plasma_frequency_eV": 2.9, "highest_plasma_frequency_eV": 4.45, "resistivity_times_mean_free_path_along_best_axis_1e-16_ohm_m2": 10.9, "resistivity_times_mean_free_path_along_worst_axis_1e-16_ohm_m2": 22.1, "spin_polarisation_of_current_percent": -16}, "ground_state": {"method": "r²SCAN", "program": "dft", "energy_above_hull_meV_per_atom": 41, "magnetic_order": "ferromagnetic"}, "notes_on_the_results": {"notes": ["The plasma frequency is 4.45 eV along b, 2.98 at 12° from c and 2.90 at 12° from the normal to the bc plane, with a root mean square of 3.52.", "The resistivity times λ is 10.9 × 10⁻¹⁶ Ω m² along b, 19.3 along a and 22.1 normal to the ab plane, with a harmonic mean of 15.9.", "The mean plasma frequency is 2.28 eV for the majority spin and 2.67 eV for the minority spin, which add in squares. In these sums the two spins have 0.50 and 0.25 states per eV and atom, with root-mean-square velocities of 2.79 and 4.62 × 10⁵ m/s. With one relaxation time, the current's spin polarisation is 16%, in favour of the minority spin."]}, "run_times": {"this_property": ["r²SCAN single point with band energies, 6 runs (7 atoms, 672 k-points, spin-polarised): from 14 s (bands at 418 k-points) to 36 s (bands at 320 k-points) on 16 vCPUs, summing to 2.1 min.", "BoltzTraP2, band interpolation and Boltzmann transport, 3 runs (7 atoms): from 10 s (20 bands, 164 irreducible k-points) to 20 s (21 bands, 1,224 irreducible k-points) on 4 vCPUs (AMD EPYC), summing to 40 s.", "Together these used 36 vCPU-minutes."]}}